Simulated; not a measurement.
{"formula": "Sr2MnPaO6", "space_group": "I4/mmm", "property": "orbital make-up of the electronic states", "method": {"name": "r²SCAN+U (U = 1.7 eV on Mn), with Löwdin's projections of the states", "program": "our DFT code", "known_error": "In our tests on eleven compounds of Cr to Ni, VASP's U, which acts on other orbitals than our DFT code's, gave the d states 1 to 9 points more of the valence edge, in one made the lowest empty state another band's, and moved the d states' centre up by up to 0.4 eV and the anion's p down by up to 0.6 in the five where those were compared, while another choice of orbitals often changes a share by 10 to 60% of itself."}, "notes": ["Our DFT code projects the states on free atoms' orbitals, made orthogonal by Löwdin's method, and our own script averages over energy, so counts and shares are approximate.", "A shell's centre is the mean energy of the middle 80% of its filled states, over all its element's atoms, and its marks are the means around their 10% and 90% points. Its count includes its share of the bonds, so a formally empty shell has one too.", "What a shell has below the lowest energy that is counted, as in the 2s bands of N, O and F, is left out, so its count can be short.", "Energies are from the valence-band top, and states are counted down to −12 eV. A shell may have gaps between its marks, so its centre is a mean and needn't be a level. Weight in a distant band can pull a mark far out, and the centre too.", "The U lowers the filled states of the shell that it acts on and raises the empty ones, so these figures depend on its size.", "In reality the 5f states of Pa are much changed by spin–orbit coupling and by correlation, which are left out, so their figures are only a rough guide.", "The shares of the highest filled and the lowest empty state are means over any states that are degenerate with them. Those within 0.3 eV can differ, since a flatter band nearby can outweigh that state.", "The rest of the states lies in shells that aren't named, such as most elements' outer s, or in no orbital, as between the atoms. Most metals' empty p shells aren't projected on, so their neighbours' counts and shares take in part of that weight.", "The empty d shell of Sr is projected on for the shares, and not for the counts.", "The d shells of Sr and Pa are wide enough to take in part of the neighbours' states, so their weight in the filled states can be too high.", "The remaining notes are on the crystal's structure and ground state.", "Few compounds of Pa have been made, so a missing competing phase is likelier than usual.", "In our tests on oxides, the gap in r²SCAN with a U missed measured ones by 0.5 eV on average, and was about as often too wide as too narrow.", "r²SCAN+U can choose the wrong magnetic order, or give one to a crystal that really has none.", "With a U, an order of the d orbitals can distort a crystal far more than it really does."], "caution": "The crystal's structure or ground state is in some doubt; see the notes after the results.", "values": {"filled_shells": {"Mn 3d": {"electrons_per_atom": 4.9, "centre_eV": -4.08, "lower_mark_eV": -6.0, "upper_mark_eV": -1.4}, "Pa 6d": {"electrons_per_atom": 1.8, "centre_eV": -4.63, "lower_mark_eV": -5.9, "upper_mark_eV": -3.3}, "Pa 5f": {"electrons_per_atom": 1.6, "centre_eV": -3.35, "lower_mark_eV": -4.7, "upper_mark_eV": -1.8}, "O 2p": {"electrons_per_atom": 4.9, "centre_eV": -3.61, "lower_mark_eV": -5.5, "upper_mark_eV": -2.0}}, "shares_within_0.3_eV_of_the_valence_band_top_percent": {"O 2p": 44, "Mn 3d": 35, "Pa 5f": 13, "Pa 6d": 1, "the rest": 7}, "shares_within_0.3_eV_of_the_conduction_band_bottom_percent": {"Mn 3d": 49, "O 2p": 25, "Pa 5f": 15, "Pa 6d": 2, "the rest": 8}, "shares_of_the_highest_filled_state_percent": {"O 2p": 45, "Mn 3d": 32, "Pa 5f": 16, "the rest": 6}, "shares_of_the_lowest_empty_state_percent": {"Mn 3d": 60, "O 2p": 25, "Pa 6d": 3, "Sr 4d": 1, "the rest": 11}}, "structure": {"cell": {"a": 5.767, "c": 8.605}, "sites": [["Sr", "4d", 0, 0.5, 0.25], ["Mn", "2a", 0, 0, 0], ["Pa", "2b", 0, 0, 0.5], ["O", "4e", 0, 0, 0.2549], ["O", "8h", 0.2351, 0.2351, 0]], "relaxed_in": "r²SCAN+U (U = 1.7 eV on Mn)", "starting_structure": "a guess, made by putting other elements into a known structure and scaling its cell"}, "ground_state": {"method": "r²SCAN+U", "program": "our DFT code", "energy_above_hull_meV_per_atom": 81, "magnetic_order": "antiferromagnetic"}, "notes_on_the_results": {"notes": ["The remaining notes are on the crystal's structure and ground state.", "The crystal's relaxation began in space group Fm-3m with 10 atoms in the primitive cell, and didn't keep that symmetry.", "The electrons with a U may settle in several states, and this is the lowest that a search found in this cell."]}, "run_times": {"this_property": ["Our DFT code, r²SCAN+U single point with density of states, 2 runs (20 atoms, 75 k-points, 700-point k-mesh for the density of states, spin-polarised): 90 to 93 s each on 16 vCPUs (Intel Xeon).", "Of these, the runs added for the analysis of the shells (methods run: r²SCAN+U) used 24 vCPU-minutes.", "Of these, the runs added for the analysis of the band edges (methods run: r²SCAN+U) used 25 vCPU-minutes.", "A calculation may also rest on runs that weren't added for it."]}}